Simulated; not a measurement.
{"material": "amorphous Sb₈Te₈₂Se₁₀", "nominal_atomic_percent": {"Sb": 8.0, "Se": 10.0, "Te": 82.0}, "how_its_cells_were_made": "A learned potential (a NEP) cooled 6 melts of about 100 atoms (starting temperature 1200 K) at 0.7 to 2.1 K/ps, under 0.3 GPa, and another, PET-MAD, annealed them. VASP, in r²SCAN+rVV10 without spin, then relaxed each glass's atoms and volume at 0 K. The melts were cooled under a load, which was chosen to bring six trial glasses near their measured densities. So fast a quench leaves more disorder than a real glass has, and the composition may really crystallise or unmix.", "cell": "Number 3 of 6. One cell's values scatter about the glass's.", "atoms_in_the_cell": {"Sb": 8, "Se": 10, "Te": 82}, "structure": {"method": "A learned potential's quench, last relaxed in r²SCAN+rVV10 by our DFT code.", "cubic_cell_side_angstrom": 15.255, "positions_angstrom": {"Sb": [[0.69, 0.28, 1.5], [0.86, 2.17, 9.27], [11.07, 11.76, 8.45], [14.71, 4.87, 6.78], [0.96, 1.25, 5.37], [4.93, 8.81, 5.03], [0.09, 7.29, 0.38], [15.02, 4.04, 2.69]], "Se": [[13.69, 2.27, 1.17], [14.34, 6.92, 13.27], [12.25, 5.81, 6.41], [14.09, 2.8, 5.08], [12.21, 12.87, 10.52], [13.75, 3.29, 8.68], [14.52, 14.65, 3.49], [12.09, 5.29, 0.53], [1.08, 4.92, 0.3], [15.17, 0.01, 7.75]], "Te": [[10.2, 3.44, 7.26], [5.08, 12.02, 8.24], [0.72, 9.9, 7.26], [5.77, 3.91, 14.74], [8.44, 10.99, 10.61], [8.31, 4.55, 11.56], [3.85, 9.52, 7.78], [14.0, 9.36, 12.71], [5.93, 0.43, 2.0], [13.3, 9.95, 5.77], [14.62, 3.33, 12.73], [9.59, 2.55, 2.45], [12.3, 9.26, 1.34], [6.39, 5.54, 5.95], [13.45, 1.03, 11.74], [12.12, 9.09, 8.38], [2.16, 13.97, 7.46], [7.51, 1.45, 5.1], [2.51, 13.52, 2.69], [11.13, 2.64, 11.87], [9.14, 13.74, 1.97], [1.56, 2.0, 13.91], [11.28, 4.8, 2.95], [5.6, 3.38, 4.43], [14.04, 11.12, 2.57], [8.18, 11.2, 6.32], [9.98, 10.15, 4.51], [9.55, 14.3, 6.42], [9.18, 0.65, 10.52], [4.01, 3.19, 11.37], [3.82, 6.05, 2.06], [12.27, 0.72, 2.8], [4.13, 12.01, 10.83], [13.14, 7.11, 4.39], [2.35, 8.76, 14.6], [0.89, 8.23, 4.11], [5.94, 7.88, 2.22], [6.82, 2.2, 12.8], [13.11, 12.71, 6.68], [5.43, 11.85, 1.32], [5.97, 11.44, 4.72], [11.09, 13.33, 4.21], [10.19, 13.66, 11.9], [5.85, 0.83, 7.33], [10.34, 2.56, 14.8], [0.54, 11.63, 0.52], [9.26, 6.78, 9.69], [7.25, 8.72, 9.47], [2.12, 2.44, 2.83], [3.01, 9.84, 3.2], [4.1, 12.84, 14.41], [11.32, 8.18, 11.08], [2.34, 3.15, 7.08], [5.53, 5.24, 8.56], [3.69, 6.37, 13.92], [8.43, 0.6, 14.53], [1.67, 12.16, 5.47], [8.16, 5.7, 14.62], [4.34, 0.41, 15.07], [11.88, 13.51, 0.43], [0.35, 11.44, 9.55], [11.39, 1.01, 7.35], [9.04, 7.61, 5.22], [1.32, 9.95, 11.75], [3.23, 6.77, 9.16], [8.0, 3.2, 9.03], [2.55, 6.02, 4.58], [7.31, 14.31, 8.84], [10.76, 7.19, 14.66], [6.44, 11.84, 12.51], [4.29, 14.99, 4.2], [14.38, 13.59, 14.24], [14.94, 6.89, 9.32], [3.69, 0.66, 10.45], [8.38, 6.57, 2.76], [7.38, 8.31, 13.76], [8.16, 11.5, 0.57], [1.62, 4.85, 10.61], [12.68, 5.61, 10.26], [1.63, 15.0, 12.37], [11.14, 11.0, 14.65], [5.38, 7.57, 12.0]]}}, "density": {"method": "The volume that VASP's r²SCAN+rVV10 gave after the learned potential's quench.", "known_error": "It was about 4% under the measured density in 32 chalcogenide glasses and films.", "g_per_cm3": 5.72}, "thermal_conductivity": {"method": "Calculated by the harmonic theory of Allen and Feldman, in r²SCAN+rVV10 without spin, by our plane-wave PAW DFT code. That relaxed the cell's atoms again at its volume, to 0.003 eV/Å, and found its force constants by perturbation theory, at 300 eV and Γ. They were interpolated to 4×4×4 wavevectors, with the long-ranged forces of the Born charges. A mode's diffusivity sums its couplings to the others by the heat flux, and we gave that sum's delta function a Gaussian's standard deviation of 0.25 meV, which is four spacings of the lower half of the modes. The modes have Bose–Einstein statistics, and the structure is frozen at every temperature. Anharmonicity, the long free paths of sound waves, any electrons' heat and a film's interfaces are left out.", "known_error": "It usually reads low, and it failed its check on changes. For about 35 chalcogenide glasses and films at room temperature, it gave a median of about 0.75 of the measured value, and 0.6 to 1.15 for eight in ten. Most bulk selenides read about 0.7, as did Ge₂Sb₂Te₅, the best-measured film, while one laboratory's films and two Te-rich glasses mostly read high. It followed the changes among bulk Ge–Ga–Se glasses, but among like tellurides it did worse than assuming none. Other temperatures are unchecked, and many such glasses soften or crystallise below 600 K.", "at_300_k_w_per_m_k": 0.147, "along_x_y_and_z_at_300_k_w_per_m_k": [0.148, 0.141, 0.151], "by_temperature_w_per_m_k": {"100 K": 0.139, "150 K": 0.144, "200 K": 0.145, "250 K": 0.146, "300 K": 0.147, "400 K": 0.147, "500 K": 0.147, "600 K": 0.147}, "notes_on_the_results": {"cautions": ["It had an imaginary mode of 6.7 cm⁻¹ at Γ, and was pushed along that and relaxed again."]}}, "dielectric_response": {"method": "Perturbation theory in r²SCAN+rVV10 by our DFT code, on one shifted k-point, with the ions' part from the harmonic modes at Γ. One soft mode can dominate that part in a cell.", "known_error": "These weren't checked against measurements, and defect levels in a quenched cell's gap can inflate them. In 99 chalcogenide cells the electronic constant was a median 6% above that of a method in VASP, and the static one 9%. In this cell, the program warned that the k-points may be too few for this response.", "electronic_dielectric_constant": 21.0, "static_dielectric_constant": 51.4, "mean_born_charges_e": {"Sb": 3.69, "Se": -2.05, "Te": -0.11}}, "notes_on_the_results": {"remarks": ["2 of the 6 melts showed Bragg peaks at first, and ended amorphous only when cooled again, faster."]}, "run_times": ["r²SCAN+rVV10 relaxation, perturbation theory with a field and Allen–Feldman sums in our DFT code (100 atoms): 6,862 s on 16 vCPUs (AMD EPYC)."]}